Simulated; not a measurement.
{"formula": "BaHgMnCl4", "space_group": "P2_1/m", "property": "relaxed structure and formation energy", "method": {"name": "r²SCAN+U+rVV10 (U = 1.7 eV on Mn)", "program": "our DFT code", "known_error": "On oxides and halides with a U in our tests, it missed measured formation enthalpies by 0.03 eV per atom and volumes by 2% on average. Its competing phases and elements may have used any of our builds. Put on one zero, their energies agreed within 0.13 meV per atom in nine of ten, but about one magnetic run in fifty ended in another state."}, "notes": ["A learned potential took the relaxation's first steps, and DFT finished it. No distortion of lower symmetry was looked for, except any that an order of spins or orbitals brings, so the crystal may be unstable against one.", "The values with spin–orbit coupling rest on a further run, with no atom moved and the spins started along c. All the others leave it out. In our tests on six compounds, our DFT code and VASP differed by 0.01 eV per atom on average in the coupling's effect on the formation energy.", "The hull is built from a list of measured and predicted phases of these elements, in the same method. Most of those were relaxed by a learned potential and then loosely by DFT, which in a few left the potential's cell as it was.", "The energies of the metals with a U, and of O₂, F₂ and Cl₂, each have a shift that is fitted to measured formation enthalpies.", "A label such as Cl1 counts that element's sites, in the structure's order.", "The formation energy is relative to bcc Ba, solid Hg, Mn's fitted energy and Cl₂'s fitted energy.", "Our list of phases has no other structure of this formula, so none was compared.", "Its gap is called direct or indirect in the zone of the magnetic cell, which is twice as large as the crystal's primitive cell and folds its bands.", "In our tests on five chlorides and bromides, the gap in r²SCAN with a U was up to 1.5 eV too narrow.", "r²SCAN+U+rVV10 can choose the wrong magnetic order, or give one to a crystal that really has none."], "caution": "Some of these results are doubtful; see the notes after them.", "values": {"formation_energy_eV_per_atom": -1.823, "energy_above_hull_meV_per_atom": 145, "band_gap_eV": 3.59, "gap_is_direct": false, "least_direct_gap_eV": 3.67, "density_g_per_cm3": 4.27, "volume_Å3_per_atom": 29.71, "magnetic_order": "antiferromagnetic", "kind_of_order_is_decided_in_this_method": true, "net_moment_μB_per_formula_unit": 0.0, "formation_energy_with_spin_orbit_eV_per_atom": -1.81, "band_gap_with_spin_orbit_eV": 3.52, "dimensions_of_bonding": 2, "is_polar": false, "nearest_neighbours_Å": {"Mn–Cl": 2.33, "Hg–Mn": 2.94, "Ba–Cl": 3.06}, "neighbours": {"Ba": "8 Cl (6 at 3.06 to 3.12 and 2 at 3.60 Å) [1 more Cl at 4.06 Å]", "Hg": "1 Mn at 2.94 Å", "Mn": "4 Cl (1 at 2.33, 2 at 2.39 and 1 at 2.54 Å) and 1 Hg at 2.94 Å [MnCl₄, with angles of 91, 96, 98 and 131°]", "Cl1": "1 Mn at 2.33 Å and 1 Ba at 3.06 Å", "Cl2": "1 Mn at 2.54 Å and 3 Ba (1 at 3.08 and 2 at 3.60 Å)", "Cl3": "1 Mn at 2.39 Å and 2 Ba at 3.11 and 3.12 Å"}, "shortest_distances_of_other_pairs_Å": {"Ba–Mn": 3.97}, "lowest_mixture_of_other_formulas": [{"formula": "BaCl2", "space_group": "Pnma", "share_of_atoms": 0.429, "formation_energy_eV_per_atom": -2.955, "structure_is_from": "the Materials Project"}, {"formula": "MnCl2", "space_group": "R-3m", "share_of_atoms": 0.429, "formation_energy_eV_per_atom": -1.635, "structure_is_from": "the Materials Project"}, {"formula": "Hg", "share_of_atoms": 0.143}], "energy_above_that_mixture_meV_per_atom": 145}, "structure": {"cell": {"a": 7.074, "b": 6.979, "c": 8.851, "beta": 107.87}, "sites": [["Ba", "2e", 0.2079, 0.25, 0.4615], ["Hg", "2e", 0.6432, 0.25, 0.9], ["Mn", "2e", 0.6304, 0.25, 0.2284], ["Cl", "2e", 0.2847, 0.25, 0.139], ["Cl", "2e", 0.6612, 0.25, 0.5222], ["Cl", "4f", 0.1379, 0.0081, 0.7357]], "relaxed_in": "r²SCAN+U+rVV10 (U = 1.7 eV on Mn)", "before_relaxation": {"source": "a calculated one from the Alexandria database", "space_group": "P2_1/m", "cell": {"a": 7.547, "b": 7.093, "c": 10.681, "beta": 110.16}, "sites": [["Ba", "2e", 0.1975, 0.25, 0.4452], ["Hg", "2e", 0.6024, 0.25, 0.9872], ["Mn", "2e", 0.6257, 0.25, 0.3006], ["Cl", "2e", 0.3025, 0.25, 0.1926], ["Cl", "2e", 0.64, 0.25, 0.5344], ["Cl", "4f", 0.1643, 0.0051, 0.6844]]}}, "notes_on_the_results": {"notes": ["The crystal's relaxation moved far from the starting structure.", "Through its 8 Cl, Ba shares edges with 4 Ba and 4 Mn, and corners with 2 Ba. Through its 4 Cl, Mn shares edges with 4 Ba. That count leaves out Hg.", "The strongest bonds, judged by their lengths, form layers, and the shortest contact between those is Hg–Cl at 3.39 Å.", "Occupations of the d shells' natural orbitals, out of 1 for each spin, with U = 1.7 eV on Mn: Mn, majority 1.00 × 2, 0.99 × 2, 0.98 and minority 0.11, 0.09, 0.06, 0.03, 0.02."]}, "run_times": {"relaxation_and_ground_state": ["The learned potential PET-OMat, first guess at the structure, which DFT may not use (14 atoms): 7 s on 4 vCPUs (AMD EPYC).", "Our DFT code, r²SCAN+U+rVV10 single point, 16 runs (spin-polarised): from 9 s (28 atoms, 8 k-points, light settings) to 22 s (28 atoms, 18 k-points, light settings) on 16 vCPUs (Intel Xeon), summing to 4.0 min.", "Our DFT code, r²SCAN+U+rVV10 single point, 4 runs (14 atoms, spin-polarised, light settings): from 19 s (16 k-points) to 23 s (24 k-points) on 4 vCPUs (Intel Xeon), summing to 81 s.", "Our DFT code, r²SCAN+U+rVV10 relaxation, 5 runs (spin-polarised): from 17 s (14 atoms, 24 k-points, 2 steps) to 95 s (28 atoms, 60 k-points, 3 steps) on 16 vCPUs (Intel Xeon), summing to 3.8 min.", "Our DFT code, r²SCAN+U+rVV10 single point with band energies, 4 runs (28 atoms, spin-polarised): from 26 s (12 k-points, bands at 15 k-points) to 2.9 min (60 k-points, bands at 102 k-points) on 16 vCPUs, summing to 5.9 min.", "Our DFT code, r²SCAN+U+rVV10+SOC single point with band energies (28 atoms, 12 k-points, bands at 15 k-points): 1.9 min on 16 vCPUs (Intel Xeon).", "Together these used 4.2 vCPU-hours."]}}